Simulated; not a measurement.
{"formula": "LaRh2Bi2", "space_group": "P2_1/m", "property": "relaxed structure and formation energy", "method": {"name": "r²SCAN", "program": "dft", "known_error": "On compounds other than oxides and halides in our tests, it missed measured formation enthalpies by 0.06 eV per atom and volumes by 1.6% on average. Its competing phases and elements may have used any of our builds. Put on one zero, their energies agreed within 0.13 meV per atom in nine of ten, but about one magnetic run in fifty ended in another state."}, "notes": ["A learned potential took the relaxation's first steps, and DFT finished it. No distortion of lower symmetry was looked for, except any that an order of spins or orbitals brings, so the crystal may be unstable against one.", "The values with spin–orbit coupling rest on a further run, with no atom moved. All the others leave it out. In our tests on four compounds of Pb, formation energies lay 0.12 eV per atom below measured enthalpies on average without the coupling, and 0.03 below with it.", "The hull is built from a list of measured and predicted phases of these elements, in the same method. Most of those were relaxed by a learned potential and then loosely by DFT, which in a few left the potential's cell as it was.", "In our tests the cohesive energies of 22 transition metals missed by 0.4 eV per atom on average, and a compound carries its elements' errors in proportion.", "Without spin–orbit coupling, which lowers free atoms of Tl, Pb, Bi and Po, the cohesive energy is too high.", "The states at the Fermi level are averaged over about 0.1 eV.", "A label such as Rh1 counts that element's sites, in the structure's order.", "The formation energy is relative to double hcp La, fcc Rh and rhombohedral Bi."], "caution": "Some of these results are doubtful; see the notes after them.", "structure": {"cell": {"a": 4.846, "b": 4.793, "c": 10.235, "beta": 92.8}, "sites": [["La", "2e", 0.2209, 0.25, 0.2381], ["Rh", "2e", 0.2602, 0.25, 0.6226], ["Rh", "2e", 0.8249, 0.25, 0.0089], ["Bi", "2e", 0.3029, 0.25, 0.8813], ["Bi", "2e", 0.7491, 0.25, 0.5005]], "relaxed_in": "r²SCAN", "before_relaxation": {"source": "a calculated one from the Alexandria database", "space_group": "P2_1/m", "cell": {"a": 4.883, "b": 4.755, "c": 10.428, "beta": 92.77}, "sites": [["La", "2e", 0.2233, 0.25, 0.2365], ["Rh", "2e", 0.261, 0.25, 0.6258], ["Rh", "2e", 0.8198, 0.25, 0.0032], ["Bi", "2e", 0.3016, 0.25, 0.88], ["Bi", "2e", 0.7494, 0.25, 0.5032]]}}, "values": {"formation_energy_eV_per_atom": -0.601, "energy_above_hull_meV_per_atom": 13, "cohesive_energy_eV_per_atom": 4.48, "band_gap_eV": 0.0, "states_at_fermi_level_per_eV_per_atom": 0.64, "unenhanced_sommerfeld_coefficient_mJ_per_K2_per_mol_of_atoms": 1.5, "density_g_per_cm3": 10.67, "volume_Å3_per_atom": 23.74, "magnetic_order": "none", "formation_energy_with_spin_orbit_eV_per_atom": -0.55, "band_gap_with_spin_orbit_eV": 0.0, "states_at_fermi_level_with_spin_orbit_per_eV_per_atom": 0.64, "dimensions_of_bonding": 3, "is_polar": false, "nearest_neighbours_Å": {"Rh–Bi": 2.65, "La–Rh": 2.96}, "neighbours": {"La": "9 Rh (1 at 2.96 and 8 at 3.48 to 3.93 Å) and 9 Bi at 3.58 to 3.69 Å", "Rh1": "5 Bi at 2.65 to 2.73 Å and 4 La (2 at 3.68 and 2 at 3.71 Å)", "Rh2": "4 Bi (1 at 2.71, 2 at 2.73 and 1 at 2.79 Å), 2 Rh at 2.95 Å and 4 La (1 at 2.96, 2 at 3.48 and 1 at 3.84 Å)", "Bi1": "5 Rh at 2.65 to 2.79 Å and 5 La (2 at 3.58, 2 at 3.66 and 1 at 3.69 Å)", "Bi2": "4 Rh (2 at 2.71, 1 at 2.72 and 1 at 2.73 Å), 4 Bi (2 at 3.40 and 2 at 3.41 Å) and 4 La (2 at 3.59, 1 at 3.61 and 1 at 3.62 Å)"}, "lowest_mixture_of_other_formulas": [{"formula": "La2Rh3Bi2", "space_group": "I2_13", "share_of_atoms": 0.467, "formation_energy_eV_per_atom": -0.778, "structure_is_from": "Alexandria"}, {"formula": "RhBi", "space_group": "P6_3/mmc", "share_of_atoms": 0.4, "formation_energy_eV_per_atom": -0.192, "structure_is_from": "the Materials Project"}, {"formula": "LaBi", "space_group": "Fm-3m", "share_of_atoms": 0.133, "formation_energy_eV_per_atom": -1.312, "structure_is_from": "the Materials Project"}], "energy_above_that_mixture_meV_per_atom": 13}, "notes_on_the_results": {"notes": ["In a separate calculation of its elastic constants at 0 K, a strain lowered the structure's energy, so it came out mechanically unstable. These values are for it undistorted.", "Learned potentials relaxed some other structures of this formula and put them higher, and DFT didn't calculate them, so one may still be lower.", "No lower state came from starting with parallel or opposed spins."]}, "run_times": {"relaxation_and_ground_state": ["The learned potential PET-MAD, first guess at the structure, which DFT may not use (10 atoms): 14 s on 4 vCPUs (AMD EPYC).", "r²SCAN single point, 3 runs (10 atoms): from 14 s (40 k-points, spin-polarised) to 18 s (144 k-points, light settings) on 4 vCPUs (AMD EPYC), summing to 47 s.", "r²SCAN single point, 9 runs: from 10 s to 14 s (both of those: 10 atoms, 144 k-points, spin-polarised, light settings) on 16 vCPUs (AMD EPYC), summing to 1.8 min.", "r²SCAN relaxation (10 atoms, 168 k-points, 7 steps): 17 s on 16 vCPUs (AMD EPYC).", "r²SCAN single point with band energies (10 atoms, 196 k-points, bands at 289 k-points): 16 s on 16 vCPUs (AMD EPYC).", "r²SCAN single point with density of states (10 atoms, 72 k-points, 576-point k-mesh for the density of states): 14 s on 16 vCPUs (AMD EPYC).", "r²SCAN+SOC single point with density of states (10 atoms, 72 k-points, 576-point k-mesh for the density of states): 41 s on 16 vCPUs (AMD EPYC).", "Together these used 56 vCPU-minutes."]}}